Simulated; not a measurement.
{"formula": "AcRh2Sn", "space_group": "R-3m", "property": "relaxed structure and formation energy", "method": {"name": "r²SCAN", "program": "dft", "known_error": "On alloys and other crystals with few anions or none in our tests, it missed measured formation enthalpies by 0.05 eV per atom and volumes by 1.5% on average."}, "notes": ["A learned potential took the relaxation's first steps, and DFT finished it. No distortion of lower symmetry was looked for, except any that an order of spins or orbitals brings, so the crystal may be unstable against one.", "The values with spin–orbit coupling rest on a further run, with no atom moved. All the others leave it out.", "The hull is built from a list of measured and predicted phases of these elements, in the same method. Most of those were relaxed by a learned potential and then loosely by DFT, which in a few left the potential's cell as it was.", "In our tests the cohesive energies of 22 transition metals missed by 0.4 eV per atom on average, and a compound carries its elements' errors in proportion.", "The states at the Fermi level are averaged over about 0.1 eV.", "The formation energy is relative to fcc Ac, fcc Rh and grey Sn.", "r²SCAN puts grey tin, the reference for Sn, about 0.1 eV per atom too far below white tin, the metal (against the real difference in Mehl et al., arXiv:2010.07168). So a metal's formation energy can be about 0.1 eV too high for each Sn atom, as our fit to measured intermetallics also finds, with a wide scatter. That changes its energy above the hull only where elemental Sn is a competing phase.", "Actinium has no stable isotope, so this crystal is radioactive."], "values": {"formation_energy_eV_per_atom": -0.734, "energy_above_hull_meV_per_atom": 0, "cohesive_energy_eV_per_atom": 5.15, "band_gap_eV": 0.0, "states_at_fermi_level_per_eV_per_atom": 0.46, "unenhanced_sommerfeld_coefficient_mJ_per_K2_per_mol_of_atoms": 1.09, "density_g_per_cm3": 9.98, "volume_Å3_per_atom": 22.95, "magnetic_order": "none", "formation_energy_with_spin_orbit_eV_per_atom": -0.74, "band_gap_with_spin_orbit_eV": 0.0, "states_at_fermi_level_with_spin_orbit_per_eV_per_atom": 0.47, "dimensions_of_bonding": 3, "is_polar": false, "nearest_neighbours_Å": {"Rh–Sn": 2.68, "Ac–Rh": 3.12}, "neighbours": {"Ac": "8 Rh (2 at 3.12 and 6 at 3.31 Å) and 6 Sn at 3.67 Å", "Rh": "3 Sn at 2.68 Å, 3 Rh at 2.84 Å and 4 Ac (1 at 3.12 and 3 at 3.31 Å)", "Sn": "6 Rh at 2.68 Å and 6 Ac at 3.67 Å [distorted icosahedron]"}, "lowest_mixture_of_other_formulas": [{"formula": "AcRh3Sn2", "space_group": "P6/mmm", "share_of_atoms": 0.5, "formation_energy_eV_per_atom": -0.71, "structure_is_from": "Alexandria"}, {"formula": "AcRh2", "space_group": "Fd-3m", "share_of_atoms": 0.25, "formation_energy_eV_per_atom": -0.595, "structure_is_by_analogy": true}, {"formula": "AcRhSn", "space_group": "P2_1/c", "share_of_atoms": 0.25, "formation_energy_eV_per_atom": -0.876, "structure_is_by_analogy": true}], "energy_above_that_mixture_meV_per_atom": -11}, "structure": {"cell": {"a": 4.54, "c": 15.426}, "sites": [["Ac", "3a", 0, 0, 0], ["Rh", "6c", 0, 0, 0.2024], ["Sn", "3b", 0, 0, 0.5]], "relaxed_in": "r²SCAN", "before_relaxation": {"source": "a calculated one from the Alexandria database", "space_group": "R-3m", "cell": {"a": 4.577, "c": 15.297}, "sites": [["Ac", "3a", 0, 0, 0], ["Rh", "6c", 0, 0, 0.2046], ["Sn", "3b", 0, 0, 0.5]]}}, "notes_on_the_results": {"notes": ["Another structure of this formula, one built by analogy with a form of YRh₂Ge, in space group P6_3/mmc, lies 1 meV per atom below the crystal, which counts as a tie, and its volume is about 8% smaller.", "The relaxed crystal is itself among the listed phases, one from Alexandria.", "No lower state came from starting with parallel spins."]}, "run_times": {"relaxation_and_ground_state": ["The learned potential PET-MAD, first guess at the structure, which DFT may not use (4 atoms): 11 s on 4 vCPUs (AMD EPYC).", "r²SCAN single point, 4 runs (4 atoms): from 6 s (432 k-points, light settings) to 24 s (432 k-points, spin-polarised, light settings) on 4 vCPUs (Intel Xeon), summing to 59 s.", "r²SCAN relaxation (4 atoms, 448 k-points, 5 steps): 47 s on 4 vCPUs (Intel Xeon).", "r²SCAN relaxation (4 atoms, 2,560 k-points, 4 steps): 44 s on 16 vCPUs (Intel Xeon).", "r²SCAN single point with band energies (4 atoms, 675 k-points, bands at 264 k-points): 30 s on 4 vCPUs (Intel Xeon).", "r²SCAN single point with density of states (4 atoms, 1,600 k-points): 32 s on 4 vCPUs (Intel Xeon).", "r²SCAN+SOC single point with density of states (4 atoms, 1,600 k-points): 68 s on 16 vCPUs (Intel Xeon).", "Together these used 42 vCPU-minutes."]}}